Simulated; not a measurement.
{"material": "amorphous Hf₀.₉Tb₀.₁O₁.₉₅ on monolayer WSe₂", "family": "amorphous insulators on monolayer channels", "design": {"channel": "WSe2", "host": "Hf", "guest": "Tb", "share": 0.1, "nitrogen": 0}, "what": "one periodic stack of amorphous Hf₀.₉Tb₀.₁O₁.₉₅ and monolayer WSe₂, with two interfaces", "formula": "Hf36Tb4W12H8O82Se24", "method": "A stack is periodic, with one perfect trigonal prismatic sheet of 12 formula units between the two faces of a film of the insulator. The film was melted and quenched alone by the learned potential PET-MAD, with every mass set to 25 u, and four hydrogens on each face, which extra anions balance (two H₂O in an oxide). Restraints kept it within 21 Å, the anions apart, and each hydrogen on an anion near its face. That potential, with D3's dispersion, laid the sheet on the film and set the stack's height. Then r²SCAN+rVV10 relaxed its atoms for up to about eight steps at Γ, and r²SCAN at one other k-point lined up the sheet and the film's middle by the potentials at their atoms. The insulator's edges are medians over 6 cells of the glass alone, which PET-MAD quenched and r²SCAN relaxed. They are from PBE0 with 1/ε∞ of exact exchange, in one snapshot of PET-MAD's zero-point and 300 K vibrations. The sheet is cut from the 2H crystal, as r²SCAN+rVV10 relaxes that. Its edges are the free sheet's in HSE06, each moved as spin–orbit coupling moves r²SCAN's. The code is our DFT code, but for the crystal, the spin–orbit shifts and the glass's ε∞, which are VASP's.", "check_against_measurements": {"summary": "This method failed its check, against 20 barriers for holes by photoemission on MoS₂ and WS₂ of one or more layers. A change of insulator was 1.31 eV off (root mean square), where 0.5 was allowed and predicting no change gives 1.28. The values were 1.0 eV off, and the worst, one each of TiO₂ and ZnO, 2.5 eV. Three changes of channel on silica were 0.95 eV off, against 0.57. Six conduction edges by internal photoemission were from 0.4 eV too low to 1.4 eV too high. These figures are from before hydrogen was tethered to the anions in the melt. The channel's gap, which the barrier for electrons subtracts, is unchecked, as are the density, the permittivity and the bonds.", "properties": {}}, "known_limit": "Where our DFT code holds a lanthanide's 4f shell in the core, it uses pslibrary's PAW files with an added f projector. That projector was set by agreement with VASP, so a repeat in VASP isn't wholly independent.", "caveats": ["The barriers rest on the dipoles of the film's faces, which the potential and the assumed amount of hydrogen set, and the standard errors leave that out. The potential feels no long-range field, and nothing keeps a film unpolarised. So a stack's barriers are for the film's middle, between faces whose own can differ by 2 eV. An insulator that is grown on a sheet may meet it quite differently, and its screening of the sheet's gap isn't included.", "A stack has a gap if r²SCAN gives it over 0.3 eV at its one k-point. The others are averaged in, and the mean is unsound if they are the majority.", "The learned potential treated Tb as Y. DFT has Tb with its 4f shell in the core, so the edges leave out any 4f levels.", "By our own rule, a cell is partly crystallised if its cations' strongest Bragg peak is over half a perfect crystal's. Glassy ones have 0.15 to 0.4 of it, and some lie between.", "The hybrid's gaps of these glasses can miss those of real films by about 2 eV either way. Silica's is 9.9 eV against a measured 8.9 (Afanas'ev and Stesmans, 2000).", "The quick quench leaves defects in some films, such as molecules of water, or silicon with under four anions."], "this_stack": {"electron_barrier_ev": 0.996, "hole_barrier_ev": 3.232, "r2scan_gap_at_one_k_point_ev": 2.268}, "mean_of_all_stacks": {"electron_barrier_ev": 1.515, "hole_barrier_ev": 2.712, "percent_with_a_gap": 100.0}, "partly_crystallised": false, "strongest_bragg_peak_of_the_cations": 0.252, "closest_pair_across_without_hydrogen": {"atoms": "Se–O", "angstrom": 3.03}, "hydrogens_on_no_anion": 0, "oxygens_with_two_or_more_hydrogens": 0, "quench_ps": 14.1, "structure_from_learned_potential": {"lattice_angstrom": [[11.424, 0.0, 0.0], [-5.712, 9.894, 0.0], [0.0, 0.0, 24.142]], "sites_fractional": [["W", 0.1835, 0.665, 0.0669], ["Se", 0.8518, 0.3315, 0.9985], ["Se", 0.8497, 0.3319, 0.1357], ["W", 0.3488, 0.9974, 0.0666], ["Se", 0.0177, 0.6648, 0.9974], ["Se", 0.0166, 0.6652, 0.1355], ["W", 0.1832, 0.1644, 0.0667], ["Se", 0.8498, 0.8317, 0.9978], ["Se", 0.8508, 0.8317, 0.136], ["W", 0.3507, 0.4984, 0.0671], ["Se", 0.017, 0.1652, 0.9986], ["Se", 0.0173, 0.1648, 0.1361], ["W", 0.5164, 0.8305, 0.0675], ["Se", 0.1838, 0.498, 0.9985], ["Se", 0.1841, 0.4989, 0.136], ["W", 0.5168, 0.3311, 0.0662], ["Se", 0.1833, 0.9982, 0.9973], ["Se", 0.1817, 0.9969, 0.1348], ["W", 0.6844, 0.6652, 0.067], ["Se", 0.35, 0.3316, 0.9979], ["Se", 0.3507, 0.3307, 0.1354], ["W", 0.8508, 0.998, 0.0673], ["Se", 0.5178, 0.6646, 0.9989], ["Se", 0.5172, 0.6645, 0.1362], ["W", 0.6839, 0.1652, 0.0668], ["Se", 0.3507, 0.8312, 0.9984], ["Se", 0.3495, 0.8321, 0.1359], ["W", 0.8509, 0.4986, 0.0664], ["Se", 0.5164, 0.1635, 0.998], ["Se", 0.5162, 0.1642, 0.1347], ["W", 0.016, 0.831, 0.0662], ["Se", 0.6838, 0.4982, 0.9973], ["Se", 0.6837, 0.4977, 0.1348], ["W", 0.0174, 0.3318, 0.0675], ["Se", 0.6833, 0.9969, 0.9991], ["Se", 0.6834, 0.9986, 0.136], ["O", 0.5624, 0.4184, 0.3764], ["Hf", 0.6536, 0.3366, 0.3329], ["O", 0.0967, 0.2243, 0.6614], ["O", 0.1243, 0.8138, 0.2889], ["Tb", 0.9799, 0.7009, 0.3616], ["Hf", 0.4795, 0.1863, 0.6967], ["Hf", 0.7899, 0.818, 0.5759], ["Hf", 0.4661, 0.9779, 0.812], ["O", 0.2324, 0.196, 0.3355], ["Hf", 0.651, 0.6153, 0.83], ["O", 0.9841, 0.247, 0.3642], ["O", 0.1878, 0.5609, 0.4703], ["Hf", 0.2588, 0.9005, 0.6053], ["O", 0.4926, 0.3559, 0.7295], ["O", 0.5528, 0.9419, 0.8754], ["O", 0.9222, 0.0192, 0.5753], ["Hf", 0.7802, 0.8553, 0.434], ["O", 0.6514, 0.1752, 0.4741], ["O", 0.4785, 0.5098, 0.6225], ["O", 0.7034, 0.7849, 0.8676], ["O", 0.4997, 0.2911, 0.6168], ["O", 0.699, 0.5151, 0.674], ["Hf", 0.2485, 0.017, 0.3185], ["O", 0.0966, 0.5772, 0.8453], ["O", 0.2199, 0.4953, 0.6274], ["Tb", 0.8822, 0.7279, 0.6925], ["O", 0.2059, 0.1381, 0.7648], ["O", 0.5996, 0.6967, 0.4472], ["Hf", 0.484, 0.6976, 0.6081], ["O", 0.6806, 0.9714, 0.4532], ["O", 0.9852, 0.3915, 0.5572], ["Hf", 0.9394, 0.1997, 0.602], ["O", 0.9004, 0.8501, 0.4986], ["Hf", 0.1341, 0.4098, 0.7029], ["O", 0.3827, 0.7799, 0.7903], ["Hf", 0.1681, 0.5497, 0.5561], ["O", 0.2327, 0.3953, 0.8303], ["O", 0.846, 0.0764, 0.6768], ["O", 0.1083, 0.2535, 0.5526], ["O", 0.4215, 0.9167, 0.469], ["O", 0.8944, 0.724, 0.5978], ["O", 0.1407, 0.7086, 0.562], ["Hf", 0.0546, 0.1079, 0.3765], ["O", 0.3903, 0.6975, 0.3998], ["O", 0.4191, 0.173, 0.4542], ["O", 0.8683, 0.549, 0.4919], ["Hf", 0.8089, 0.4111, 0.6757], ["O", 0.3251, 0.9197, 0.3689], ["O", 0.6209, 0.3303, 0.2536], ["Hf", 0.6562, 0.3354, 0.8248], ["O", 0.7163, 0.6754, 0.7543], ["O", 0.6879, 0.252, 0.8869], ["O", 0.6823, 0.7351, 0.646], ["O", 0.4747, 0.5624, 0.7892], ["O", 0.8678, 0.011, 0.7839], ["Hf", 0.267, 0.7596, 0.4208], ["O", 0.8153, 0.7194, 0.3995], ["O", 0.1182, 0.6045, 0.3691], ["O", 0.6265, 0.3736, 0.5205], ["O", 0.1837, 0.5831, 0.7418], ["O", 0.6551, 0.0356, 0.7806], ["O", 0.9364, 0.0705, 0.45], ["O", 0.3088, 0.407, 0.7155], ["O", 0.947, 0.5795, 0.7092], ["Hf", 0.456, 0.1982, 0.537], ["Tb", 0.2868, 0.3145, 0.6162], ["Hf", 0.8099, 0.152, 0.4148], ["O", 0.4576, 0.6884, 0.6926], ["O", 0.3805, 0.6648, 0.8937], ["O", 0.7615, 0.1573, 0.5615], ["O", 0.0049, 0.2668, 0.7577], ["Hf", 0.0158, 0.0936, 0.7292], ["Hf", 0.3958, 0.5747, 0.4561], ["O", 0.3738, 0.7977, 0.6215], ["Hf", 0.3302, 0.7622, 0.7073], ["O", 0.6242, 0.8573, 0.5629], ["O", 0.3262, 0.0655, 0.2444], ["O", 0.0292, 0.9404, 0.6981], ["Hf", 0.3477, 0.3408, 0.7911], ["O", 0.1804, 0.1436, 0.4412], ["O", 0.9364, 0.3364, 0.6666], ["Hf", 0.8046, 0.1726, 0.7341], ["O", 0.51, 0.1733, 0.786], ["Hf", 0.7295, 0.9644, 0.8454], ["O", 0.6638, 0.2086, 0.6869], ["Hf", 0.3654, 0.2903, 0.4031], ["O", 0.2728, 0.9569, 0.8235], ["Hf", 0.271, 0.5863, 0.8278], ["Hf", 0.0016, 0.7403, 0.5176], ["O", 0.8494, 0.1333, 0.8869], ["Hf", 0.4894, 0.0732, 0.4114], ["Hf", 0.5958, 0.9982, 0.5236], ["Hf", 0.1911, 0.946, 0.7395], ["O", 0.1776, 0.8038, 0.6783], ["O", 0.7939, 0.4303, 0.5958], ["O", 0.0524, 0.942, 0.3509], ["Tb", 0.6695, 0.5399, 0.4517], ["O", 0.6661, 0.6327, 0.5389], ["O", 0.3961, 0.9672, 0.7267], ["O", 0.3729, 0.6094, 0.5385], ["O", 0.8212, 0.9801, 0.361], ["O", 0.4497, 0.0322, 0.5686], ["O", 0.2847, 0.1896, 0.5477], ["O", 0.2559, 0.4109, 0.4038], ["O", 0.7932, 0.5475, 0.8326], ["O", 0.4425, 0.4266, 0.4671], ["O", 0.8272, 0.4868, 0.35], ["O", 0.2954, 0.065, 0.6608], ["O", 0.0387, 0.7785, 0.777], ["O", 0.9151, 0.3364, 0.4493], ["Hf", 0.9681, 0.5825, 0.7934], ["Hf", 0.0853, 0.0813, 0.5173], ["Hf", 0.6497, 0.4929, 0.5921], ["O", 0.1391, 0.9345, 0.5513], ["O", 0.0965, 0.7728, 0.4448], ["Hf", 0.542, 0.5639, 0.707], ["O", 0.4391, 0.1703, 0.3513], ["O", 0.8115, 0.3629, 0.7703], ["O", 0.5218, 0.3996, 0.8442], ["O", 0.6712, 0.1699, 0.3657], ["Hf", 0.0927, 0.436, 0.4019], ["Hf", 0.809, 0.3544, 0.5187], ["H", 0.4099, 0.1501, 0.2404], ["H", 0.6617, 0.3949, 0.2239], ["H", 0.782, 0.9452, 0.3253], ["H", 0.1701, 0.7747, 0.2695], ["H", 0.4463, 0.7613, 0.8944], ["H", 0.9402, 0.1916, 0.8739], ["H", 0.7475, 0.2142, 0.8919], ["H", 0.2018, 0.8856, 0.8448]]}, "structure_after_r2scan": {"lattice_angstrom": [[11.424, 0.0, 0.0], [-5.712, 9.894, 0.0], [0.0, 0.0, 24.142]], "sites_fractional": [["W", 0.1896, 0.64, 0.0656], ["Se", 0.8583, 0.3077, 0.9969], ["Se", 0.8562, 0.3068, 0.1348], ["W", 0.3557, 0.9735, 0.0661], ["Se", 0.0237, 0.6401, 0.9958], ["Se", 0.0231, 0.6403, 0.1347], ["W", 0.19, 0.14, 0.0658], ["Se", 0.8566, 0.8073, 0.996], ["Se", 0.8569, 0.8069, 0.1348], ["W", 0.3569, 0.4733, 0.0654], ["Se", 0.0239, 0.1405, 0.9967], ["Se", 0.0236, 0.14, 0.1351], ["W", 0.5224, 0.8059, 0.0657], ["Se", 0.1898, 0.4733, 0.9964], ["Se", 0.1906, 0.4738, 0.1349], ["W", 0.5223, 0.3057, 0.0651], ["Se", 0.1898, 0.9734, 0.9962], ["Se", 0.1875, 0.9718, 0.1346], ["W", 0.69, 0.6413, 0.0654], ["Se", 0.356, 0.3064, 0.996], ["Se", 0.3568, 0.3065, 0.1348], ["W", 0.8572, 0.9735, 0.0657], ["Se", 0.5235, 0.6398, 0.9963], ["Se", 0.5231, 0.6399, 0.1349], ["W", 0.6897, 0.1404, 0.0652], ["Se", 0.3557, 0.8077, 0.9971], ["Se", 0.356, 0.8067, 0.1352], ["W", 0.8577, 0.4739, 0.0652], ["Se", 0.5213, 0.1384, 0.9963], ["Se", 0.5234, 0.1399, 0.1345], ["W", 0.0225, 0.8061, 0.0652], ["Se", 0.6899, 0.4738, 0.9961], ["Se", 0.6904, 0.4741, 0.1333], ["W", 0.0237, 0.3069, 0.066], ["Se", 0.6896, 0.9722, 0.997], ["Se", 0.6897, 0.9736, 0.1346], ["O", 0.5645, 0.4268, 0.3778], ["Hf", 0.6523, 0.3442, 0.333], ["O", 0.097, 0.2318, 0.6627], ["O", 0.1258, 0.8286, 0.2865], ["Tb", 0.9799, 0.7123, 0.359], ["Hf", 0.4809, 0.1876, 0.6977], ["Hf", 0.783, 0.8233, 0.5761], ["Hf", 0.4629, 0.9826, 0.8129], ["O", 0.2338, 0.2063, 0.3363], ["Hf", 0.6517, 0.6212, 0.8299], ["O", 0.9855, 0.2562, 0.3642], ["O", 0.1829, 0.569, 0.4705], ["Hf", 0.2567, 0.9079, 0.6051], ["O", 0.4789, 0.3537, 0.7257], ["O", 0.5483, 0.9457, 0.8759], ["O", 0.9211, 0.0244, 0.5738], ["Hf", 0.7773, 0.8636, 0.4326], ["O", 0.631, 0.1835, 0.4827], ["O", 0.4706, 0.5073, 0.624], ["O", 0.705, 0.7921, 0.8658], ["O", 0.5075, 0.2949, 0.6167], ["O", 0.6967, 0.5157, 0.6762], ["Hf", 0.2518, 0.0292, 0.3173], ["O", 0.0982, 0.5835, 0.8464], ["O", 0.2211, 0.5206, 0.6302], ["Tb", 0.8808, 0.7307, 0.6931], ["O", 0.201, 0.1429, 0.7658], ["O", 0.597, 0.7078, 0.4471], ["Hf", 0.4767, 0.6968, 0.6086], ["O", 0.6793, 0.9868, 0.4538], ["O", 0.9859, 0.3964, 0.5565], ["Hf", 0.9408, 0.2053, 0.6021], ["O", 0.885, 0.8436, 0.4984], ["Hf", 0.1329, 0.4176, 0.7018], ["O", 0.3816, 0.786, 0.7893], ["Hf", 0.1657, 0.5585, 0.5568], ["O", 0.2323, 0.3996, 0.8319], ["O", 0.8462, 0.084, 0.6762], ["O", 0.1155, 0.2604, 0.556], ["O", 0.4169, 0.9231, 0.4706], ["O", 0.8782, 0.7167, 0.5967], ["O", 0.1381, 0.7177, 0.5617], ["Hf", 0.0563, 0.117, 0.3765], ["O", 0.387, 0.7074, 0.4003], ["O", 0.4135, 0.1811, 0.4541], ["O", 0.8688, 0.5551, 0.4912], ["Hf", 0.8083, 0.4141, 0.6756], ["O", 0.3231, 0.9294, 0.3698], ["O", 0.6071, 0.3272, 0.2548], ["Hf", 0.6603, 0.3422, 0.8254], ["O", 0.7139, 0.68, 0.7541], ["O", 0.6879, 0.2553, 0.8869], ["O", 0.6763, 0.734, 0.6464], ["O", 0.4737, 0.5668, 0.7898], ["O", 0.8611, 0.0234, 0.7827], ["Hf", 0.2647, 0.7703, 0.4215], ["O", 0.8125, 0.7306, 0.3967], ["O", 0.1161, 0.6142, 0.3695], ["O", 0.628, 0.3917, 0.5212], ["O", 0.1785, 0.5885, 0.7434], ["O", 0.649, 0.0383, 0.781], ["O", 0.9351, 0.074, 0.4496], ["O", 0.3045, 0.4148, 0.7181], ["O", 0.9476, 0.5826, 0.7086], ["Hf", 0.4665, 0.2084, 0.536], ["Tb", 0.2956, 0.2955, 0.6255], ["Hf", 0.8142, 0.1597, 0.4128], ["O", 0.4537, 0.6923, 0.6932], ["O", 0.3838, 0.6691, 0.8927], ["O", 0.7631, 0.1626, 0.5613], ["O", 0.0051, 0.2757, 0.7576], ["Hf", 0.0138, 0.1011, 0.73], ["Hf", 0.3925, 0.5838, 0.4562], ["O", 0.3715, 0.805, 0.6218], ["Hf", 0.3251, 0.7655, 0.7071], ["O", 0.6195, 0.8624, 0.5652], ["O", 0.3312, 0.0837, 0.244], ["O", 0.0254, 0.9467, 0.6989], ["Hf", 0.3458, 0.3451, 0.7926], ["O", 0.1803, 0.1574, 0.4422], ["O", 0.937, 0.3419, 0.6654], ["Hf", 0.8031, 0.175, 0.7359], ["O", 0.5126, 0.1817, 0.7857], ["Hf", 0.7254, 0.9701, 0.8464], ["O", 0.6651, 0.2115, 0.6874], ["Hf", 0.3659, 0.3004, 0.4034], ["O", 0.2709, 0.9656, 0.8235], ["Hf", 0.2712, 0.5908, 0.8281], ["Hf", 0.9972, 0.7464, 0.5172], ["O", 0.8463, 0.1381, 0.8877], ["Hf", 0.4868, 0.0819, 0.4133], ["Hf", 0.5932, 0.0047, 0.526], ["Hf", 0.1869, 0.9527, 0.7403], ["O", 0.1747, 0.8132, 0.6779], ["O", 0.7946, 0.4361, 0.5959], ["O", 0.0549, 0.9526, 0.3513], ["Tb", 0.6688, 0.5532, 0.4527], ["O", 0.6501, 0.6386, 0.541], ["O", 0.3912, 0.974, 0.7267], ["O", 0.3678, 0.6165, 0.5381], ["O", 0.8193, 0.9907, 0.3598], ["O", 0.4473, 0.0377, 0.5703], ["O", 0.2906, 0.1915, 0.5481], ["O", 0.2533, 0.4221, 0.4036], ["O", 0.7955, 0.5538, 0.831], ["O", 0.4413, 0.4377, 0.4662], ["O", 0.8269, 0.4956, 0.3465], ["O", 0.2927, 0.0791, 0.6607], ["O", 0.0371, 0.7826, 0.7763], ["O", 0.9097, 0.3401, 0.4495], ["Hf", 0.9718, 0.5873, 0.793], ["Hf", 0.0912, 0.0935, 0.5188], ["Hf", 0.6521, 0.505, 0.5937], ["O", 0.1292, 0.9387, 0.5531], ["O", 0.0918, 0.7815, 0.4445], ["Hf", 0.5374, 0.5674, 0.7079], ["O", 0.4393, 0.1784, 0.352], ["O", 0.8116, 0.3669, 0.77], ["O", 0.5234, 0.4045, 0.8423], ["O", 0.6712, 0.1829, 0.3705], ["Hf", 0.0904, 0.4467, 0.4025], ["Hf", 0.8072, 0.3616, 0.5198], ["H", 0.4184, 0.1659, 0.2407], ["H", 0.6465, 0.3831, 0.2225], ["H", 0.7816, 0.9576, 0.3237], ["H", 0.1655, 0.7908, 0.2624], ["H", 0.4477, 0.766, 0.8954], ["H", 0.9405, 0.1982, 0.8794], ["H", 0.7485, 0.2191, 0.8938], ["H", 0.2016, 0.9073, 0.8492]]}, "definitions": "The barrier for holes is the channel's valence edge less the insulator's, and that for electrons is the insulator's conduction edge less the channel's. By our own rule, the glass's valence edge passes over one filled level for every 20 anions, which in oxides usually puts it 0.2 to 0.7 eV under the highest, and with nitrogen can put it further. Its conduction edge passes over up to as many empty levels that are spread over fewer than ten atoms.", "run_times": ["r²SCAN and HSE06 on the channel in our DFT code, 2 runs (3 to 12 atoms): 24 to 45 s each on 16 vCPUs (AMD EPYC, Intel Xeon).", "melt, quench and vibrations of the glass with PET-MAD, 6 runs (106 atoms): 984 to 2,112 s each on 4 vCPUs (AMD EPYC, Intel Xeon).", "r²SCAN relaxation of the glass in our DFT code, 6 runs (106 atoms): 110 to 734 s each on 16 vCPUs (AMD EPYC).", "levels of the glass in our DFT code, once with HSE06 and twice with dielectric-dependent PBE0, 6 runs (106 atoms): 487 to 1,004 s each on 16 vCPUs (AMD EPYC, Intel Xeon).", "melt and quench of the film with PET-MAD, 16 runs (130 atoms): 1,144 to 5,688 s each on 4 vCPUs (AMD EPYC, Intel Xeon).", "relaxation of the sheet on the film with PET-MAD and D3, 16 runs (166 atoms): 250 to 602 s each on 4 vCPUs (AMD EPYC, Intel Xeon).", "r²SCAN+rVV10 relaxation of the stack in our DFT code, 16 runs (166 atoms): 117 to 175 s each on 16 vCPUs (AMD EPYC, Intel Xeon)."]}